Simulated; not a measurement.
{"formula": "ScMgPd4In2", "space_group": "R-3m", "property": "relaxed structure and formation energy", "method": {"name": "r²SCAN", "program": "dft", "known_error": "On alloys and other crystals with few anions or none in our tests, it missed measured formation enthalpies by 0.05 eV per atom and volumes by 1.5% on average. Its competing phases and elements may have used any of our builds. Put on one zero, their energies agreed within 0.13 meV per atom in nine of ten, but about one magnetic run in fifty ended in another state."}, "notes": ["A learned potential took the relaxation's first steps, and DFT finished it. No distortion of lower symmetry was looked for, except any that an order of spins or orbitals brings, so the crystal may be unstable against one.", "The hull is built from a list of measured and predicted phases of these elements, in the same method. Most of those were relaxed by a learned potential and then loosely by DFT, which in a few left the potential's cell as it was.", "In our tests the cohesive energies of 22 transition metals missed by 0.4 eV per atom on average, and a compound carries its elements' errors in proportion.", "The states at the Fermi level are averaged over about 0.1 eV.", "A label such as Pd1 counts that element's sites, in the structure's order.", "Our list of phases has no other structure of this formula, so none was compared."], "values": {"formation_energy_eV_per_atom": -0.789, "energy_above_hull_meV_per_atom": 3, "cohesive_energy_eV_per_atom": 4.16, "band_gap_eV": 0.0, "states_at_fermi_level_per_eV_per_atom": 0.33, "unenhanced_sommerfeld_coefficient_mJ_per_K2_per_mol_of_atoms": 0.77, "density_g_per_cm3": 8.83, "volume_Å3_per_atom": 17.04, "magnetic_order": "none", "dimensions_of_bonding": 3, "is_polar": false, "nearest_neighbours_Å": {"Sc–Pd": 2.76, "Mg–Pd": 2.78, "Pd–In": 2.79}, "neighbours": {"Sc": "8 Pd (2 at 2.76 and 6 at 2.82 Å) and 6 In at 3.25 Å", "Mg": "8 Pd (2 at 2.78 and 6 at 2.82 Å) and 6 In at 3.23 Å", "Pd1": "1 Sc at 2.76 Å, 4 In (1 at 2.79 and 3 at 2.80 Å), 3 Mg at 2.82 Å and 6 Pd (3 at 3.22 and 3 at 3.27 Å)", "Pd2": "1 Mg at 2.78 Å, 3 Sc at 2.82 Å, 4 In at 2.82 Å and 6 Pd (3 at 3.22 and 3 at 3.25 Å)", "In": "8 Pd (1 at 2.79, 3 at 2.80 and 4 at 2.82 Å), 3 Mg at 3.23 Å and 3 Sc at 3.25 Å"}, "lowest_mixture_of_other_formulas": [{"formula": "MgPd2In", "space_group": "Fm-3m", "share_of_atoms": 0.5, "formation_energy_eV_per_atom": -0.702, "structure_is_from": "the Materials Project"}, {"formula": "ScPd2In", "space_group": "Fm-3m", "share_of_atoms": 0.5, "formation_energy_eV_per_atom": -0.882, "structure_is_from": "the Materials Project"}], "energy_above_that_mixture_meV_per_atom": 3}, "structure": {"cell": {"a": 4.601, "c": 22.301}, "sites": [["Sc", "3a", 0, 0, 0], ["Mg", "3b", 0, 0, 0.5], ["Pd", "6c", 0, 0, 0.1239], ["Pd", "6c", 0, 0, 0.3754], ["In", "6c", 0, 0, 0.249]], "relaxed_in": "r²SCAN", "before_relaxation": {"source": "a calculated one from the Alexandria database", "space_group": "R-3m", "cell": {"a": 4.638, "c": 22.455}, "sites": [["Sc", "3a", 0, 0, 0], ["Mg", "3b", 0, 0, 0.5], ["Pd", "6c", 0, 0, 0.1245], ["Pd", "6c", 0, 0, 0.375], ["In", "6c", 0, 0, 0.2495]]}}, "notes_on_the_results": {"notes": ["The formation energy is relative to hcp Sc (ferromagnetic in r²SCAN, unlike the real metal; the moments lower that metal by about 40 meV per Sc atom), hcp Mg, fcc Pd (ferromagnetic in r²SCAN, unlike the real metal; the moments lower that metal by about 10 meV per Pd atom) and tetragonal In.", "No lower state came from starting with parallel spins."]}, "run_times": {"relaxation_and_ground_state": ["The learned potential PET-MAD, first guess at the structure, which DFT may not use (8 atoms): 15 s on 4 vCPUs (AMD EPYC).", "r²SCAN single point, 5 runs (8 atoms): from 9 s (256 k-points, light settings) to 19 s (864 k-points) on 4 vCPUs (AMD EPYC), summing to 67 s.", "r²SCAN relaxation (8 atoms, 256 k-points, 5 steps): 20 s on 4 vCPUs (AMD EPYC).", "r²SCAN single point with band energies (8 atoms, 392 k-points, bands at 168 k-points): 8 s on 16 vCPUs (AMD EPYC).", "Together these used 8.9 vCPU-minutes."]}}